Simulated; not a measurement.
{"step": "SiH2N(CH3)2* → N(CH3)2* + SiH2*", "face": "Ti₅Si₃(0001)", "about": "Part of a network of reactions for the thermal atomic layer deposition of Ti5Si3 on itself. The slab was cut from the crystal at rev-vdW-DF2's lattice (a = 7.444, c = 5.105 Å), and is 7.7 Å thick, with its lowest 53% of atoms held and Si and Ti outermost. In rev-vdW-DF2 it had the lowest surface energy of 13 endings of 3 low-index faces that aren't polar, each in its smallest cell, at chemical potentials midway between those of the film's equilibria with its two neighbouring solids. It's a magnet in rev-vdW-DF2, with up to 0.3 μB on an atom, and the learned potentials that proposed its structures take no spin. In rev-vdW-DF2's tests of this slab with Cl, CO and an adatom, a finer k-mesh than the energies' moved an energy of adsorption by up to 0.005 eV (0.2%), and more held layers by 0.08 eV (3.8%), where the percentages are of those energies' mean size. The moments lie in the slab's held underside, and the calculated crystal has none. They vary by a few μB a cell with the method and the k-mesh, at little cost in energy. r²SCAN+rVV10 would make the clean slab a stronger magnet, and 10 meV an atom lower than without spin, but that state isn't used.", "method": "Plane-wave PAW DFT in our DFT code. rev-vdW-DF2 made the structures and vibrations, from starts that learned potentials proposed, and r²SCAN+rVV10, optB88-vdW and RPBE are single points on those structures. optB88-vdW is close kin to rev-vdW-DF2, so their agreement shows little, and RPBE has no dispersion, so it binds large fragments too weakly. A star marks what is adsorbed. Each fragment is alone in its cell on a clean face, where a film that grows is crowded and rough. Energies are electronic, with no zero-point energy unless they say so. The slab is Ti54Si36, with its lowest 48 atoms held, in a cell of 1.44 nm² by 25 Å, with a dipole correction. Its k-mesh is 2×2 shifted for structures and 3×3 shifted for energies, which are extrapolated from a Gaussian smearing of 0.2 eV. Each energy had a search for lower electronic states. rev-vdW-DF2's also tested for a magnet, and the other methods have spin only where it found one. Wavenumbers are with the slab held still, so by the reduced mass the stretch of a bond to one of its atoms is too low, by up to about half where that atom is much the lighter. Reactants and products are each at their lowest found, and apart, from runs that aren't among those timed here. Atoms count as bonded within 1.22 times the sum of their covalent radii plus 0.1 Å, and hollows of different stacking aren't told apart.", "search": "The learned potential PET-MAD began 18 scans and 40 guesses with the bonds half made, and refined the lowest, which it also tried at 24 other places. Another learned potential climbed from 32 copies of the lowest tops. DFT tried 2 of the lowest paths, and a lower one may exist. Moves between sites and conformers are taken to be faster than the step. One calculator jumped between all these structures, which is the likely cause of any warning on its trajectory's energy.", "known_errors": ["Against 15 barriers of small molecules on Ru, Rh, Ir and NiAl, derived from measurements (three are those of functionals that match molecular beams, one of them RPBE), the mean absolute error was 0.41 eV (46% of the mean size) in rev-vdW-DF2, 0.50 (55%) in r²SCAN+rVV10, 0.35 (39%) in optB88-vdW and 0.16 (18%) in RPBE. On average rev-vdW-DF2 put the 7 from the gas 0.56 eV (77%) too low, the 5 splittings on the surface 0.29 eV (31%) too low and the 3 recombinations 0.28 eV (22%) too high. In rev-vdW-DF2, 29 differences between them of over 0.2 eV (0.87 on average) were 58% off, and 86% had the right sign. So rev-vdW-DF2 missed our pass mark (0.2 eV and 25%, with differences under 50% off and 85% right in sign). RPBE met it. Trends between faces are barely tested. No measured case had a halogen, a precursor or a large ligand, or was on Mo or a silicide.", "A random 162 steps were searched again on PET-MAD alone, about three times as hard and from another seed. In rev-vdW-DF2 its top was over 0.1 eV lower (about 14% of a typical barrier) in 24, and that much higher in 11. Only 10 of the lower ones were converged saddles that lead to the products, and those were at most 0.5 eV lower.", "As a test of the program alone, VASP made r²SCAN+rVV10 single points on the same structures for 1099 steps of smaller fragments without spin. Its barriers differed from our DFT code's by a mean 0.004 eV (0.6% of their mean size), and by at most 0.03."], "outcome": "The top is a saddle that was converged on DFT's forces, with a negative curvature along its mode. DFT relaxations from its two sides gave the structures before and after it. Those could stop at 0.05 eV/Å, so either may be a shelf and no true minimum.", "top_above_the_reactants_eV": {"rev-vdW-DF2": 1.19, "r²SCAN+rVV10": 1.36, "optB88-vdW": 1.16, "RPBE": 1.19, "range": "0.20 eV, 16% of their mean size (0.20 eV without RPBE)"}, "reaction_energy_eV": {"rev-vdW-DF2": 0.06, "r²SCAN+rVV10": 0.09, "optB88-vdW": 0.14, "RPBE": 0.4, "range": "0.34 eV, 197% of their mean size (0.08 eV without RPBE)", "signs": "agree"}, "rates": {"about": "By transition-state theory, at kT/h over the highest in free energy of the top and the two sides, with no tunnelling, diffusion or count of equivalent paths. Where two fragments meet, a constant is per site, and is to be multiplied by both coverages. The adsorbate's atoms vibrate harmonically on a rigid slab, with imaginary modes and those under 50 cm⁻¹ raised to that, which understates the entropy of what is loosely bound.", "°C": [200, 300, 400], "forward": {"rev-vdW-DF2_zero_point_change_to_the_top_eV": -0.06, "rev-vdW-DF2_prefactor_over_the_top_at_300_°C_per_s": "1.7e+13", "log10_rate_constant_per_s": {"rev-vdW-DF2": [1.1, 3.3, 4.8], "r²SCAN+rVV10": [-0.7, 1.8, 3.5], "optB88-vdW": [1.4, 3.5, 5.0], "RPBE": [1.0, 3.2, 4.8], "range": [2.1, 1.7, 1.5], "range_without_RPBE": [2.1, 1.7, 1.5]}}, "backward": {"rev-vdW-DF2_zero_point_change_to_the_top_eV": 0.02, "rev-vdW-DF2_prefactor_over_the_top_at_300_°C_per_s": "4.2e+13", "log10_rate_constant_per_s": {"rev-vdW-DF2": [1.4, 3.6, 5.1], "r²SCAN+rVV10": [-0.2, 2.3, 4.0], "optB88-vdW": [2.5, 4.5, 5.9], "RPBE": [4.9, 6.5, 7.6], "range": [5.1, 4.2, 3.6], "range_without_RPBE": [2.7, 2.2, 1.9]}}}, "in_rev-vdW-DF2": {"apart": {"SiH2N(CH3)2*": "N to 1 Ti; Si to 3 Ti", "N(CH3)2*": "C to 1 Ti (×2); H to 1 Ti (×2); N to 3 Ti", "SiH2*": "Si to 3 Ti; H to 1 Ti (×2)"}, "along_the_path": {"before": {"eV_against_the_top_on_the_structures_mesh": -1.17, "parting_N5–Si10_Å": 1.8, "bonded": "N to 1 Ti; Si to 3 Ti"}, "top": {"eV_against_the_top_on_the_structures_mesh": 0.0, "parting_N5–Si10_Å": 3.27, "bonded": "N to 1 Si and 1 Ti; Si to 3 Ti; H to 1 Ti"}, "after": {"eV_against_the_top_on_the_structures_mesh": -0.12, "parting_N5–Si10_Å": 3.56, "bonded": "N to 1 Si and 1 Ti; Si to 3 Ti; H to 1 Ti"}}, "at_the_top": {"bonds_to_the_slab_Å": {"N5–Ti(s)": [2.05], "N5–Si(s)": [2.25], "Si10–Ti(s)": [2.5, 2.56, 2.69], "H11–Ti(s)": [1.91]}, "own_bonds_Å": {"C1–N5": 1.47, "N5–C6": 1.47, "Si10–H11": 1.6, "Si10–H12": 1.5}, "bader_charge_e": -1.21, "bader_charges_e": {"C1": 0.3, "N5": -1.17, "C6": 0.3, "Si10": 0.59}, "work_function_eV": {"clean": 4.54, "with_it": 4.32}, "d_band_centre_of_the_bonded_atoms_when_clean_eV": 0.95, "moment_of_the_cell_μB": {"clean": 2.07, "with_it": 0.79}, "largest_move_of_a_slab_atom_Å": 0.28, "wavenumbers_cm-1": "118i 97 122 141 160 196 202 253 268 282 290 366 498 531 572 895 1007 1060 1095 1099 1198 1274 1376 1398 1416 1423 1434 1442 1572 2077 2888 2890 2938 2942 3023 3027", "structure_Å": "C1 0.00 0.00 2.66; H2 0.91 0.03 2.05; H3 0.06 0.79 3.43; H4 -0.06 -0.98 3.18; N5 -1.20 0.21 1.83; C6 -2.39 0.01 2.67; H7 -3.30 -0.01 2.05; H8 -2.47 0.83 3.40; H9 -2.31 -0.94 3.22; Si10 -1.13 3.48 1.63; H11 0.31 4.18 1.73; H12 -1.31 3.25 3.11; Ti(s) -1.19 1.28 0.08; Si(s) -1.19 -1.34 0.19; Ti(s) -2.82 4.12 -0.19; Ti(s) 0.47 4.12 -0.18"}}, "doubts": ["Some of these results are doubtful; see the notes after them."], "notes_on_the_results": {"doubts": ["SiH2N(CH3)2* has no spin in r²SCAN+rVV10, which would make the slab a stronger magnet. Its energy includes rev-vdW-DF2's change with spin less the clean slab's, of -0.01 eV.", "SiH2N(CH3)2* had the program's warning on its electronic state: unconfirmed state.", "N(CH3)2* has no spin in r²SCAN+rVV10, which would make the slab a stronger magnet. Its energy includes rev-vdW-DF2's change with spin less the clean slab's, of -0.04 eV.", "N(CH3)2* had the program's warning on its electronic state: unconfirmed state.", "SiH2* has no spin in r²SCAN+rVV10, which would make the slab a stronger magnet. Its energy includes rev-vdW-DF2's change with spin less the clean slab's, of -0.01 eV.", "SiH2* had the program's warning on its electronic state: unconfirmed state.", "The top has no spin in r²SCAN+rVV10, which would make the slab a stronger magnet. Its energy includes rev-vdW-DF2's change with spin less the clean slab's, of -0.01 eV.", "The top had the program's warning on its electronic state: unconfirmed state."]}, "run_times": ["a search for a fragment's poses with the learned potential PET-MAD (102 atoms): 680 s on 16 vCPUs (Intel Xeon).", "a search for a step's saddles with the learned potential PET-MAD (102 atoms): 2,099 s on 16 vCPUs (Intel Xeon).", "rev-vdW-DF2 search for a saddle and its ends in our DFT code, with the learned potential PET-MAD choosing the steps (102 atoms): 3,350 s on 16 vCPUs (Intel Xeon).", "rev-vdW-DF2 relaxation of a slab in our DFT code (90 atoms): 360 s on 16 vCPUs (AMD EPYC).", "rev-vdW-DF2 single point on a slab in our DFT code, with a search for lower electronic states, 4 runs (90 to 102 atoms): 38 to 9,352 s each on 16 vCPUs (AMD EPYC, Intel Xeon).", "r²SCAN+rVV10 single point on a slab in our DFT code, with a search for lower electronic states, 2 runs (90 to 102 atoms): 219 to 334 s each on 16 vCPUs (AMD EPYC, Intel Xeon).", "optB88-vdW single point on a slab in our DFT code, with a search for lower electronic states (90 atoms): 889 s on 16 vCPUs (AMD EPYC).", "RPBE single point on a slab in our DFT code, with a search for lower electronic states (90 atoms): 1,175 s on 16 vCPUs (AMD EPYC).", "searches for saddles and their ends with a learned potential, and not DFT (102 atoms): 36 s on one shared H100.", "rev-vdW-DF2 single point on a slab in our DFT code, with a search for lower electronic states (102 atoms): 2,455 s on 32 vCPUs (Intel Xeon).", "optB88-vdW single point on a slab in our DFT code, with a search for lower electronic states (102 atoms): 891 s on 32 vCPUs (AMD EPYC).", "RPBE single point on a slab in our DFT code, with a search for lower electronic states (102 atoms): 579 s on 32 vCPUs (AMD EPYC).", "rev-vdW-DF2 force constants of an adsorbate by finite differences in our DFT code, 2 runs (102 atoms): 1,762 to 3,843 s each on 16 vCPUs (AMD EPYC, Intel Xeon)."]}